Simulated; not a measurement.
{"title": "The resistivity that dilute C adds to OsAl", "method": "Plane-wave PAW DFT in our DFT code, at 570 eV with a Fermi–Dirac smearing of 0.1 eV. In a small cell of 64 sites, r²SCAN relaxed each defect from one or more shaken starts with no symmetry, and the lowest end was searched for lower electronic and magnetic states in each functional but LAK, which is run without spin, and only where r²SCAN finds no moment. A moment that gains under 0.01 eV is dropped. That form, and up to two within 0.2 eV of it, were then relaxed with their symmetry held in a large cell of 216 sites at the crystal's own lattice, which chose between them. The resistivity is that of a lone defect in the infinite metal, to all orders in the large cell's self-consistent potential (on 3×3×3 k-points), and is averaged over its equivalent sites and orientations. One at.% is one defect for each 100 of the crystal's atoms. PBEsol, RPBE and LAK take the same structure, scaled to their own volume of the crystal. It's the cold, dilute limit, with no phonons, clusters or Kondo effect, and with no spin–orbit coupling unless that is named.", "our tests": "In our r²SCAN tests on about ten symmetric defects in six good metals, a denser mesh or a smearing of 0.04 eV changed the resistivity by at most 2%, and a cell of half the size by at most 4% (or 5% for one very weak scatterer). On 28 impurities' places, about twice as many fresh starts of the same kinds found nothing lower by more than about 0.01 eV, but other kinds of start often did. The functionals' spread is no bound on the error. Every guest between the sites also had a separate search, which began with it in a host atom's place. That found a lower form for about one in twelve, all in compounds, and their records give that form or tell of it. About half of all the guests between the sites also had a wider search in VASP, which led to a form lower than ours for about 4% of them, so some of the rest probably have one too. Where H, B, C, N, O, F, P, S, Cl or Ar stands for a host atom, it was also searched from farther off that site. That found a lower form or pair at about one site in five, as their records say. Other guests had that search only in a few roomy hosts. About 600 of the searched sites also had a wider search in VASP, which led to a still lower form or pair at about 4% of them, so some of the rest probably have one too.", "lab check": "This method passed its lab check on elemental metals. The main method differed from the measured residual resistivities of 67 solutes and vacancies, in 12 elemental metals, by 30% on average, where our limit for passing is 35%. The 6 vacancies were off by a factor of 1.6 on average (5 too high), and the 12 solutes in cobalt by a factor of 1.6 on average (11 too low). The worst was a magnetic solute, too low by a factor of 4.9 in r²SCAN, but within a quarter in three other functionals. The main method differed from 6 less certain values, among them Ru's only two, by a factor of 2.3 on average. We found no measurement for Rh, Ir or a compound.", "host": {"formula": "OsAl", "structure": "CsCl type", "space group": "Pm-3m (221)", "a, b and c in r²SCAN, Å": [2.998, 2.998, 2.998]}, "defects": [{"defect": "C between the sites", "the added resistivity in the dilute limit, in µΩ·cm per at.%, as a mean over directions": {"r²SCAN": 3.72, "PBEsol": 3.5, "RPBE": 3.65, "LAK": 4.02}, "the methods' range, as % of their mean": 14, "that resistivity from the small cell, in r²SCAN": {"relaxed": 4.03, "relaxed, with spin–orbit coupling": 4.96}, "the relaxed defect, in r²SCAN": {"nearest atoms' distances from it, Å (and those of their sites in the perfect crystal)": ["2 Al at 1.93 (1.50)", "4 Os at 2.05 (2.12)"], "largest move of a host atom, Å": 0.43, "swelling of the crystal at a fixed number of sites, Å³, from the stress": 8.6, "Bader charge, e": -1.66, "host atoms' median Bader charges, e": {"Al": 2.29, "Os": -2.29}}, "search": {"starts": 5, "of which ended in this form": 3, "next lowest ends, in r²SCAN": [{"eV higher, in the small cell": 1.15, "nearest atoms": {"Os": 2, "Al": 4}, "shortest distance, Å": 1.8}]}, "doubts": ["Some of these results are doubtful; see the notes after them."], "notes_on_the_results": {"doubts": ["Spin–orbit coupling, which these values lack, raises the small cell's by 23%."]}}, {"defect": "C bound to a vacancy on the Al site", "the added resistivity in the dilute limit, in µΩ·cm per at.%, as a mean over directions": {"r²SCAN": 5.14, "PBEsol": 4.7, "RPBE": 4.94, "LAK": 5.74}, "the methods' range, as % of their mean": 20, "that resistivity from the small cell, in r²SCAN": {"relaxed": 6.01, "with the host's atoms left on their sites": 3.49, "relaxed, with spin–orbit coupling": 7.25}, "the relaxed defect, in r²SCAN": {"nearest atoms' distances from it, Å (and those of their sites in the perfect crystal)": ["4 Os at 2.03 (2.14)", "1 Al at 2.08 (1.79)"], "largest move of a host atom, Å": 0.29, "distance from the site's middle, Å": 1.21, "swelling of the crystal at a fixed number of sites, Å³, from the stress": -1.4, "Bader charge, e": -1.05, "host atoms' median Bader charges, e": {"Al": 2.29, "Os": -2.29}}, "search": {"starts": 6, "of which ended in this form": 3, "next lowest ends, in r²SCAN": [{"eV higher, in the large cell": 0.13, "nearest atoms": {"Os": 5, "Al": 1}, "shortest distance, Å": 1.93}, {"eV higher, in the small cell": 0.72, "nearest atoms": {"Os": 4}, "shortest distance, Å": 1.97}]}, "doubts": ["Some of these results are doubtful; see the notes after them."], "notes_on_the_results": {"doubts": ["The small cell's value is 17% higher, so the large one's may not have converged.", "Spin–orbit coupling, which these values lack, raises the small cell's by 21%."]}}, {"defect": "C bound to a vacancy on the Os site", "the added resistivity in the dilute limit, in µΩ·cm per at.%, as a mean over directions": {"r²SCAN": 11.4, "PBEsol": 11.1, "RPBE": 11.5, "LAK": 12.1}, "the methods' range, as % of their mean": 9, "that resistivity from the small cell, in r²SCAN": {"relaxed": 12.5, "with the host's atoms left on their sites": 10.2, "relaxed, with spin–orbit coupling": 14.9}, "the relaxed defect, in r²SCAN": {"nearest atoms' distances from it, Å (and those of their sites in the perfect crystal)": ["2 Al at 1.92 (1.50)", "2 Os at 1.96 (2.12)", "1 Os at 2.01 (1.99)"], "largest move of a host atom, Å": 0.42, "distance from the site's middle, Å": 2.25, "swelling of the crystal at a fixed number of sites, Å³, from the stress": 7.2, "Bader charge, e": -1.59, "host atoms' median Bader charges, e": {"Al": 2.29, "Os": -2.29}}, "search": {"starts": 6, "of which ended in this form": 3, "next lowest ends, in r²SCAN": [{"eV higher, in the small cell": 1.34, "nearest atoms": {"Os": 1, "Al": 4}, "shortest distance, Å": 1.95}]}, "doubts": ["Some of these results are doubtful; see the notes after them."], "notes_on_the_results": {"doubts": ["Spin–orbit coupling, which these values lack, raises the small cell's by 19%."]}}], "where it sits": {"about": "Each place's energy over the lowest one's, in eV, with any host atom that it replaces returned to the crystal. Vibrations are left out, and this doesn't say how much dissolves. The energies depend on the host's chemical potentials, and are given at the two outer bounds, where one of its own point defects costs nothing. A compound that forms a second phase first can stop an eV or more short of either. A functional is left out if those defects lack it, or if in it they would form by themselves. A place that is lowest at both bounds is lowest at any composition, and otherwise these don't settle it.", "at the bound that is rich in Os": {"between the sites": {"r²SCAN": 0.0, "PBEsol": 0.0, "RPBE": 0.0}, "bound to a vacancy on the Al site": {"r²SCAN": 1.08, "PBEsol": 0.95, "RPBE": 0.88}, "bound to a vacancy on the Os site": {"r²SCAN": 1.74, "PBEsol": 1.94, "RPBE": 1.62}}, "at the bound that is rich in Al": {"between the sites": {"r²SCAN": 0.0, "PBEsol": 0.0, "RPBE": 0.0}, "bound to a vacancy on the Al site": {"r²SCAN": 2.04, "PBEsol": 2.03, "RPBE": 1.86}, "bound to a vacancy on the Os site": {"r²SCAN": 0.78, "PBEsol": 0.87, "RPBE": 0.64}}, "halfway between those": {"between the sites": {"r²SCAN": 0.0, "PBEsol": 0.0, "RPBE": 0.0}, "bound to a vacancy on the Al site": {"r²SCAN": 1.56, "PBEsol": 1.49, "RPBE": 1.37}, "bound to a vacancy on the Os site": {"r²SCAN": 1.26, "PBEsol": 1.41, "RPBE": 1.13}}}, "series": ["The resistivity of C between the sites in conductors for wiring", "The resistivity of foreign atoms between the sites of OsAl", "The resistivity of C in place of an atom in conductors for wiring", "The resistivity of foreign atoms on the Al site of OsAl", "The resistivity of foreign atoms on the Os site of OsAl"], "structures, in r²SCAN": {"crystal": {"primitive vectors, Å": [[2.998, 0.0, 0.0], [0.0, 2.998, 0.0], [0.0, 0.0, 2.998]], "atoms, Å": ["Al 0 0 0", "Os 1.499 1.499 1.499"], "supercell, in primitive vectors": [[3, 3, 3], [-3, 3, -3], [-3, -3, 3]]}, "C between the sites": {"place in the crystal, Å": [0.0, 0.0, 1.499], "nearest atoms, from there": ["C 0 0 0", "Al 0 0 -1.928", "Al 0 0 1.928", "Os -1.452 1.452 0", "Os 1.452 1.452 0", "Os 1.452 -1.452 0", "Os -1.452 -1.452 0", "Al 3.003 0 -1.537", "Al 0 -3.003 1.537", "Al 3.003 0 1.537", "Al -3.003 0 -1.537", "Al -3.003 0 1.537", "Al 0 3.003 -1.537", "Al 0 3.003 1.537", "Al 0 -3.003 -1.537", "Os 1.542 -1.542 3.055", "Os 1.542 -1.542 -3.055", "Os -1.542 -1.542 3.055", "Os -1.542 1.542 3.055", "Os 1.542 1.542 3.055", "Os 1.542 1.542 -3.055", "Os -1.542 -1.542 -3.055", "Os -1.542 1.542 -3.055"]}, "C bound to a vacancy on the Al site": {"place in the crystal, Å": [0.0, 0.0, 0.0], "nearest atoms, from there": ["C 0 -1.206 0", "Os 1.428 -1.451 -1.428", "Os 1.428 -1.451 1.428", "Os -1.428 -1.451 -1.428", "Os -1.428 -1.451 1.428", "Os -1.443 1.506 1.443", "Os 1.443 1.506 1.443", "Os 1.443 1.506 -1.443", "Os -1.443 1.506 -1.443", "Al 3.021 0.029 0", "Al -3.021 0.029 0", "Al 0 0.029 3.021", "Al 0 0.029 -3.021", "Al 0 3.072 0", "Al 0 -3.288 0", "Al 2.974 0.022 2.974", "Al 2.974 0.022 -2.974", "Al -2.974 0.022 2.974", "Al -2.974 0.022 -2.974", "Al 0 -3.01 2.994", "Al 0 -3.01 -2.994", "Al 2.994 -3.01 0", "Al -2.994 -3.01 0", "Al 0 3.019 -3.003", "Al 3.003 3.019 0", "Al -3.003 3.019 0", "Al 0 3.019 3.003"]}, "C bound to a vacancy on the Os site": {"place in the crystal, Å": [1.499, 1.499, 1.499], "nearest atoms, from there": ["C -1.59 -1.59 0", "Al 1.483 1.483 -1.474", "Al 1.483 1.483 1.474", "Al 1.471 -1.468 -1.524", "Al 1.471 -1.468 1.524", "Al -1.468 1.471 -1.524", "Al -1.468 1.471 1.524", "Al -1.454 -1.454 -1.913", "Al -1.454 -1.454 1.913", "Os -2.875 -0.109 0", "Os -0.109 -2.875 0", "Os 3.014 -0.008 0", "Os -0.008 3.014 0", "Os 0.057 0.057 3.127", "Os 0.057 0.057 -3.127", "Os 2.934 -2.962 0", "Os -2.962 2.934 0", "Os 2.979 2.979 0", "Os 0.006 2.973 -2.994", "Os 2.973 0.006 2.994", "Os 2.973 0.006 -2.994", "Os 0.006 2.973 2.994", "Os -3.011 -3.011 0", "Os 0.043 -3.021 3.044", "Os 0.043 -3.021 -3.044", "Os -3.021 0.043 3.044", "Os -3.021 0.043 -3.044"]}}, "run_times": ["r²SCAN relaxation of the perfect crystal in our DFT code (2 atoms): 7 s on 8 vCPUs (Intel Xeon).", "r²SCAN relaxations from several starts, without symmetry, in our DFT code, 3 runs (64 to 65 atoms): 893 to 1,879 s each on 16 vCPUs (AMD EPYC 9755, Intel Xeon 6975P-C).", "r²SCAN search for lower electronic states in our DFT code, 3 runs (64 to 65 atoms): 577 to 1,372 s each on 16 vCPUs (Intel Xeon, Intel Xeon 6975P-C).", "PBEsol stresses of the perfect crystal, for its volume, in our DFT code (2 atoms): 14 s on 8 vCPUs (Intel Xeon).", "PBEsol search for lower electronic states in our DFT code, 3 runs (64 to 65 atoms): 175 to 307 s each on 16 vCPUs (AMD EPYC, AMD EPYC 9755, Intel Xeon).", "RPBE stresses of the perfect crystal, for its volume, in our DFT code (2 atoms): 13 s on 8 vCPUs (Intel Xeon).", "RPBE search for lower electronic states in our DFT code, 3 runs (64 to 65 atoms): 197 to 246 s each on 16 vCPUs (AMD EPYC, Intel Xeon 6975P-C).", "r²SCAN relaxation in our DFT code, 4 runs (216 to 217 atoms): 316 to 824 s each on 16 vCPUs (AMD EPYC 9755, Intel Xeon).", "r²SCAN residual resistivity in our DFT code, 8 runs (64 to 217 atoms): 107 to 884 s each on 16 vCPUs (AMD EPYC 9755, Intel Xeon, Intel Xeon 6975P-C).", "PBEsol residual resistivity in our DFT code, 3 runs (216 to 217 atoms): 158 to 1,088 s each on 16 vCPUs (AMD EPYC, Intel Xeon, Intel Xeon 6975P-C).", "RPBE residual resistivity in our DFT code, 3 runs (216 to 217 atoms): 291 to 486 s each on 16 vCPUs (AMD EPYC, Intel Xeon, Intel Xeon 6975P-C).", "LAK stresses of the perfect crystal, for its volume, in our DFT code (2 atoms): 16 s on 8 vCPUs (Intel Xeon).", "LAK residual resistivity in our DFT code, 3 runs (216 to 217 atoms): 700 to 831 s each on 16 vCPUs (AMD EPYC 9755, Intel Xeon, Intel Xeon 6975P-C).", "r²SCAN+SOC residual resistivity in our DFT code, 3 runs (64 to 65 atoms): 446 to 850 s each on 16 vCPUs (Intel Xeon, Intel Xeon 6975P-C).", "r²SCAN single point on the perfect supercell in our DFT code, 2 runs (64 to 216 atoms): 13 to 31 s each on 16 vCPUs (AMD EPYC).", "PBEsol single point on the perfect supercell in our DFT code (216 atoms): 45 s on 16 vCPUs (AMD EPYC 9755).", "RPBE single point on the perfect supercell in our DFT code (216 atoms): 47 s on 16 vCPUs (Intel Xeon 6975P-C).", "r²SCAN stresses of the perfect crystal, for its volume, in our DFT code (2 atoms): 13 s on 8 vCPUs (Intel Xeon)."]}